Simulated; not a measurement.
{"formula": "SrZn2As2", "space_group": "P-3m1", "property": "point defect", "of": {"defect": "Tb on Sr's site"}, "method": {"name": "r²SCAN supercell at one k-point, searched from several starting structures in PBEsol, corrected for its size, and set against HSE06's band edges, with the 4f electrons of Tb held in the core, as many as Tb³⁺ has", "program": "VASP 6.6.1, with our DFT code for the band edges and the permittivity, and pydefect 0.10.1 for the correction", "known_error": "This sort of defect wasn't checked systematically, but donors' levels deeper than 0.1 eV were 0.4 eV from measured ones on average, and anion vacancies' 0.6 eV; any level at which the 4f shell of Tb gains or loses an electron is missing, and so is any charge that needs one; formation energies were 0.5 eV off for Schottky and Frenkel pairs, nearly all in halides, and a like calculation of neutral oxygen vacancies was 0.8 eV off."}, "notes": ["Charges from +1 to −1 were calculated, in a supercell of 50 atoms whose images lie 10.3 Å apart. There, at one mean-value k-point, away from Γ, VASP relaxed ten defect structures with PBEsol, and then, with r²SCAN, the best at each charge that the defect held. A relaxation stops, often at its first step in the second functional, once it is predicted to gain under 4 meV more in the first or 8 meV in the second, and that gain is counted. One that runs out of steps may have up to 50 meV left. The size correction (after Kumagai and Oba) uses a static permittivity of 17 to 20 by axis.", "Only the nearest neighbours are listed, so longer bonds may be left out."], "caution": "Some of these results are doubtful; see the notes after them.", "structure": {"cell": {"a": 4.214, "c": 7.271}, "sites": [["Sr", "1a", 0, 0, 0], ["Zn", "2d", "1/3", "2/3", 0.3713], ["As", "2d", "1/3", "2/3", 0.7278]], "relaxed_in": "r²SCAN", "starting_structure": "a calculated one from the Materials Project"}, "values": {"host_band_gap_eV": 1.14, "stable_charges": [1, 0], "transition_levels": [{"charges": "+1/0", "above_valence_band_eV": 1.14, "below_conduction_band_eV": 0.01, "kind": "shallow donor"}], "formation_energy_with_fermi_level_at_valence_band_top_eV": {"+1": -0.06, "0": 1.08}, "formation_energy_with_fermi_level_in_mid_gap_eV": 0.51, "growth_for_these_energies": {"favours_the_defect": "most", "chemical_potentials_from_elements_at_0_K_eV": {"Tb": -3.08, "Sr": -2.93}, "in_equilibrium_with": ["solid Sr₄Zn₅₁ from the Materials Project", "solid TbAs from the Materials Project", "solid TbZn₃As₃ (structure by analogy)"]}}, "ground_state": {"method": "r²SCAN", "program": "our DFT code", "energy_above_hull_meV_per_atom": 0, "magnetic_order": "none"}, "notes_on_the_results": {"notes": ["Aligned by the mean electrostatic potential, HSE06's valence-band top lies 0.19 eV below r²SCAN's, and its conduction-band bottom 0.24 eV above r²SCAN's, whose gap is 0.71 eV with the supercell's settings. Unless it is said below, a deep level stays put while those edges move, so its depth changes by that edge's shift.", "The level (+1/0) is shallow: no deeper state of its electron was found by a search that began in PBEsol, and a hydrogen-like model with a calculated band mass of 0.18 free-electron masses binds it by under 0.01 eV.", "At a charge of +1, it has 6 As at 3.00 to 3.09 Å and 6 Zn at 3.61 Å, where Sr had 6 As at 3.14 Å and 6 Zn at 3.63 Å.", "The 4f electrons of Tb are held in the core, so any band edge, level or trapping that they would bring is left out. At a charge of −1 the extra electrons spread widely from each of the search's usual starting structures that settled in PBEsol, whose conduction band lies too low. So four distorted starting structures were relaxed again at a k-point where that band lies 0.09 eV higher. None gave a settled structure with those electrons localised in the gap. A DX centre isn't ruled out.", "With the Fermi level at the valence-band top, the formation energy is 3.44 eV at a charge of −1. By these runs that charge is never stable, and in a larger cell the defect may not keep it.", "With the Fermi level less than 0.06 eV above the valence-band top its energy is below zero, so it would form until it had pushed the Fermi level back.", "The remaining notes are on the crystal's structure and ground state.", "Learned potentials relaxed some other structures of this formula and put them higher, and DFT didn't calculate them, so one may still be lower.", "At its size, the gap in r²SCAN is typically 20 to 40% too narrow, by our tests, and can be under half the real one."]}, "run_times": {"this_property": ["Our DFT code, r²SCAN single point (5 atoms, 144 k-points): 5 s on 4 vCPUs (Intel Xeon 6975P-C).", "Our DFT code, HSE06 single point with band energies (5 atoms, 196 k-points, bands at 2 k-points): 94 s on 16 vCPUs (AMD EPYC 7R43).", "Our DFT code, r²SCAN single point with band energies (5 atoms, 196 k-points, bands at 4 k-points): 3 s on 4 vCPUs (Intel Xeon 6975P-C).", "Our DFT code, r²SCAN DFPT Γ-point phonons, permittivity and Born charges with their ground state (5 atoms, 375 k-points, further k-points of its own for the field's response): 43 s on 16 vCPUs (AMD EPYC).", "pydefect, finite-size charge corrections, 10 runs: 2 to 5 s each on 4 vCPUs, summing to 36 s.", "Its runs, timed or not, include those on the perfect crystal, and any on an element, but not those behind its hull of competing phases."]}}